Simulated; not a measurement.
{"formula": "MgCrV(PO4)2F2", "space_group": "P-1", "property": "altermagnetism and spin splitting", "method": {"name": "r²SCAN+U (U = 1 eV on Cr and 1 eV on V)", "program": "dft", "known_error": "Its classing of a given order agreed with a second analysis for all 137 antiferromagnets in our tests, so it is as sure as the calculated order and structure."}, "notes": ["The remaining notes are on the crystal's structure and ground state.", "In our tests on oxides, the gap in r²SCAN with a U missed measured ones by 0.5 eV on average, and was about as often too wide as too narrow.", "r²SCAN+U can choose the wrong magnetic order, or give one to a crystal that really has none."], "structure": {"cell": {"a": 5.087, "b": 5.384, "c": 7.277, "alpha": 110.87, "beta": 108.65, "gamma": 91.8}, "sites": [["Mg", "1a", 0, 0, 0], ["Cr", "1c", 0, 0.5, 0], ["V", "1f", 0.5, 0, 0.5], ["P", "2i", 0.3834, 0.6038, 0.7453], ["O", "2i", 0.1791, 0.6812, 0.8688], ["O", "2i", 0.3095, 0.3103, 0.0897], ["O", "2i", 0.3231, 0.3014, 0.6261], ["O", "2i", 0.3466, 0.769, 0.6112], ["F", "2i", 0.1443, 0.8538, 0.2311]], "relaxed_in": "r²SCAN+U (U = 1 eV on Cr and 1 eV on V)", "starting_structure": "a calculated one from the Materials Project"}, "values": {"is_altermagnet": false, "largest_spin_moment_within_a_sphere_μB": 2.45}, "ground_state": {"method": "r²SCAN+U", "program": "dft", "energy_above_hull_meV_per_atom": 39, "magnetic_order": "antiferromagnetic"}, "notes_on_the_results": {"notes": ["In the calculated order, spins are parallel out to 3.69 Å, and opposed in all of the Cr–Cr pairs at 5.09 Å and in all of the V–V pairs at 5.09 Å. The real crystal's pattern can be another.", "It isn't an altermagnet, since a translation takes one spin's atoms to the other's, which makes the two spins' bands the same at every k-point. None of the orders that were searched is one."]}}